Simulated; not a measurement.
{"formula": "Na3Ag3Sb2", "space_group": "R-3m", "property": "refractive index and optical absorption", "method": {"name": "r²SCAN+rVV10 by independent particles, moved to HSE06's gap, without excitons, local fields, phonons or spin–orbit coupling", "program": "dft", "known_error": "In our tests on 54 crystals with direct gaps over 1.2 eV, it missed the refractive index measured below the gap by 3% on average, while Abbe numbers were about a quarter too high, and absorption near the edge was often only half the measured."}, "notes": ["If p, d or f levels of Sb form a band edge, spin–orbit coupling mixes them, which can shrink the spread between polarisations.", "The onsets share the error of HSE06's gap. In our tests on 80 compounds of Cu or Ag, HSE06 missed the measured gap by 0.35 eV on average, and was usually too narrow.", "Coordinates of k are in the reciprocal axes of the conventional cell.", "The remaining notes are on the crystal's structure and ground state.", "With spin–orbit coupling a gap in r²SCAN+rVV10 is usually too narrow, so it needn't be nearer the real one than the gap without."], "caution": "Some of these results are doubtful; see the notes after them.", "structure": {"cell": {"a": 5.659, "c": 21.894}, "sites": [["Na", "3a", 0, 0, 0], ["Na", "6c", 0, 0, 0.4133], ["Ag", "9d", 0.5, 0, 0.5], ["Sb", "6c", 0, 0, 0.2667]], "relaxed_in": "r²SCAN+rVV10", "starting_structure": "a calculated one, made by putting other elements into a structure from the Materials Project or the Crystallography Open Database and relaxing it with the learned potential PET-OMat"}, "values": {"refractive_index_at_long_wavelengths": 3.77, "electronic_permittivity": 14.2, "refractive_index_at_589_nm": 4.48, "refractive_index_at_589_nm_by_polarisation": {"across c": 3.97, "along c": 5.38}, "birefringence_at_long_wavelengths": 0.001, "birefringence_at_589_nm": 1.411, "abbe_number": null, "onset_of_direct_absorption_at_1_per_μm_eV": 0.96, "onset_above_band_gap_eV": 0.32, "onset_of_direct_absorption_at_10_per_μm_eV": 1.36, "direct_absorption_at_589_nm_per_μm": 52, "efficiency_of_an_ideal_solar_cell_0.5_μm_thick_by_direct_absorption_percent": 17.0}, "ground_state": {"method": "r²SCAN+rVV10", "program": "dft", "energy_above_hull_meV_per_atom": 19, "magnetic_order": "none"}, "notes_on_the_results": {"notes": ["Every transition is moved up by 0.18 eV, which makes the least direct gap 0.96 eV, as in HSE06. The band gap in HSE06 is 0.65 eV, and without phonons nothing is absorbed between the two.", "The transition across r²SCAN+rVV10's least direct gap, at a point near k = (0, 0, 0.98), is allowed: its Kane energy 2|p|²/m is 5.09 eV, as a mean over polarisations (7.6 across c and 0.00 along c). That is summed over the 2 transitions within about 0.03 eV of the lowest.", "Some polarisation reaches 1 per μm at 0.96 eV, and at 1.17 eV all of them do, a spread of 0.20 eV. By axis, it is first reached at 0.96 eV across c and 1.17 eV along c.", "Up to 8 eV, the mean ε₂, smoothed by 0.1 eV, has peaks of 22 at 2.2 eV and 5.7 at 5.3 eV.", "Light of 589 nm lies above the direct gap, so the index there is the real part of a complex one, which we haven't tested and which can change fast with the wavelength. The mean index doesn't rise from 656 nm to 486, where it is 4.98 and 3.15, so it has no Abbe number.", "Sunlight (AM1.5G) offers 61.1 mA/cm² above the band gap of 0.65 eV, of which a film 500 nm thick on a mirror, with no reflection at its front, absorbs 50.0 by direct transitions. With only the radiative loss of a perfect absorber with that gap, a film's efficiency would be 17.0%.", "Spin–orbit coupling, which is left out, narrows the least direct gap by 0.17 eV, and may move the onsets by as much.", "The remaining notes are on the crystal's structure and ground state.", "In r²SCAN+rVV10, a gap as narrow as this crystal's is often half the real one, or less."]}, "run_times": {"this_property": ["HSE06 single point with band energies (8 atoms, 108 k-points, bands at 3 k-points): 21 s on 16 vCPUs (AMD EPYC).", "r²SCAN+rVV10 single point with independent-particle optics (8 atoms, 196 k-points, 95 bands, k·p interpolation between the k-points): 52 s on 4 vCPUs (Intel Xeon).", "r²SCAN+rVV10 single point with independent-particle optics (8 atoms, 196 k-points, 1 k-point for the optics, 13 empty bands): 27 s on 4 vCPUs (Intel Xeon).", "Together these used 11 vCPU-minutes."]}}